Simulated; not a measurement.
{"formula": "Cs2PdHg2H4", "space_group": "I4/mmm", "property": "electric field gradients and quadrupole couplings", "method": {"name": "r²SCAN", "program": "dft", "known_error": "These runs use's own PAW data, which differ from the ground state's."}, "notes": ["The gradients are for atoms at rest. Vzz is the tensor's principal value of largest size. A coupling is the size of eQVzz/h, for the isotope's tabulated quadrupole moment Q (Stone, IAEA, INDC(NDS)-0833, 2021).", "Spin–orbit coupling is left out, which can move the gradients at and beside Hg. In our tests it moved some heavy elements' by next to nothing, and Bi's in Bi₂Se₃ by over half.", "We haven't compared a gradient at Hg with measurement, so the known error doesn't cover it.", "Our tests had no ²H.", "The remaining notes are on the crystal's structure and ground state.", "With spin–orbit coupling a gap in r²SCAN is usually too narrow, so it needn't be nearer the real one than the gap without."], "caution": "The crystal's structure or ground state is in some doubt; see the notes after the results.", "structure": {"cell": {"a": 7.125, "c": 8.621}, "sites": [["Cs", "4d", 0, 0.5, 0.25], ["Pd", "2a", 0, 0, 0], ["Hg", "4e", 0, 0, 0.3229], ["H", "8h", 0.1645, 0.1645, 0]], "relaxed_in": "r²SCAN", "starting_structure": "a calculated one from the Alexandria database"}, "values": {"sites": {"Cs": {"Vzz_1e21_V_per_m2": 2.52, "asymmetry": 0.0, "isotope": "133Cs", "quadrupole_coupling_size_MHz": 0.209, "highest_NQR_line_MHz": 0.045}, "Pd": {"Vzz_1e21_V_per_m2": null}, "Hg": {"Vzz_1e21_V_per_m2": -44.8, "asymmetry": 0.0, "Vzz_axis": "along c (along its bonds to Hg and Pd)", "isotope": "201Hg", "quadrupole_coupling_size_MHz": 419, "highest_NQR_line_MHz": 210}, "H": {"Vzz_1e21_V_per_m2": 0.94, "asymmetry": 0.02, "isotope": "2H", "quadrupole_coupling_size_MHz": 0.065, "highest_NQR_line_MHz": 0.049}}}, "ground_state": {"method": "r²SCAN", "program": "dft", "energy_above_hull_meV_per_atom": 54, "magnetic_order": "none"}, "notes_on_the_results": {"notes": ["In 10²¹ V/m², Vzz comes out as +12.5 (asymmetry 0.00) at Pd. That isn't given as a value, since it's what is left of large parts that cancel, on which our codes have disagreed.", "The remaining notes are on the crystal's structure and ground state.", "Without spin–orbit coupling, a narrow gap in r²SCAN of a compound of Sb, Te, Hg or Tl can be too wide as well as too narrow."]}, "run_times": {"this_property": ["r²SCAN single point with electric field gradients (9 atoms, 192 k-points): 8 s on 4 vCPUs (Intel Xeon)."]}}